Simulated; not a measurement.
{"formula": "Sc2ZrZnC", "space_group": "P4/mmm", "property": "relaxed structure and formation energy", "method": {"name": "r²SCAN", "program": "dft", "known_error": "On alloys and other crystals with few anions or none in our tests, it missed measured formation enthalpies by 0.05 eV per atom and volumes by 1.5% on average. Its competing phases and elements may have used any of our builds. Put on one zero, their energies agreed within 0.13 meV per atom in nine of ten, but about one magnetic run in fifty ended in another state."}, "notes": ["A learned potential took the relaxation's first steps, and DFT finished it. No distortion of lower symmetry was looked for, except any that an order of spins or orbitals brings, so the crystal may be unstable against one.", "The hull is built from a list of measured and predicted phases of these elements, in the same method. Most of those were relaxed by a learned potential and then loosely by DFT, which in a few left the potential's cell as it was.", "In our tests the cohesive energies of 22 transition metals missed by 0.4 eV per atom on average, and a compound carries its elements' errors in proportion.", "The states at the Fermi level are averaged over about 0.1 eV.", "Our list of phases has no other structure of this formula, so none was compared."], "values": {"formation_energy_eV_per_atom": -0.526, "energy_above_hull_meV_per_atom": 65, "cohesive_energy_eV_per_atom": 5.09, "band_gap_eV": 0.0, "states_at_fermi_level_per_eV_per_atom": 0.42, "unenhanced_sommerfeld_coefficient_mJ_per_K2_per_mol_of_atoms": 0.98, "density_g_per_cm3": 4.75, "volume_Å3_per_atom": 18.07, "magnetic_order": "none", "dimensions_of_bonding": 3, "is_polar": false, "nearest_neighbours_Å": {"Sc–C": 2.23, "Zr–C": 2.28, "Zr–Zn": 3.15}, "neighbours": {"Sc": "2 C at 2.23 Å (180° apart), 4 Sc at 3.15 Å, 4 Zr at 3.18 Å and 4 Zn at 3.18 Å", "Zr": "2 C at 2.28 Å (180° apart), 4 Zn at 3.15 Å and 8 Sc at 3.18 Å", "Zn": "4 Zr at 3.15 Å and 8 Sc at 3.18 Å [cuboctahedron]", "C": "4 Sc at 2.23 Å and 2 Zr at 2.28 Å [CSc₄Zr₂ octahedron]"}, "lowest_mixture_of_other_formulas": [{"formula": "Sc2Zn", "space_group": "Pnma", "share_of_atoms": 0.4, "formation_energy_eV_per_atom": -0.295, "structure_is_from": "OQMD"}, {"formula": "Zr6C5", "space_group": "C2/m", "share_of_atoms": 0.367, "formation_energy_eV_per_atom": -0.975, "structure_is_from": "Alexandria"}, {"formula": "Sc3ZnC", "space_group": "Imma", "share_of_atoms": 0.167, "formation_energy_eV_per_atom": -0.528, "structure_is_from": "OQMD"}, {"formula": "ScZn", "space_group": "Pm-3m", "share_of_atoms": 0.067, "formation_energy_eV_per_atom": -0.407, "structure_is_from": "the Materials Project"}], "energy_above_that_mixture_meV_per_atom": 65}, "structure": {"cell": {"a": 4.456, "c": 4.55}, "sites": [["Sc", "2e", 0, 0.5, 0.5], ["Zr", "1a", 0, 0, 0], ["Zn", "1c", 0.5, 0.5, 0], ["C", "1b", 0, 0, 0.5]], "relaxed_in": "r²SCAN", "before_relaxation": {"source": "a calculated one from the Alexandria database", "space_group": "P4/mmm", "cell": {"a": 4.47, "c": 4.574}, "sites": [["Sc", "2e", 0, 0.5, 0.5], ["Zr", "1a", 0, 0, 0], ["Zn", "1c", 0.5, 0.5, 0], ["C", "1b", 0, 0, 0.5]]}}, "notes_on_the_results": {"notes": ["The formation energy is relative to hcp Sc (ferromagnetic in r²SCAN, unlike the real metal; the moments lower that metal by about 40 meV per Sc atom), ω-Zr (lower in r²SCAN than its usual form), hcp Zn and graphite.", "No lower state came from starting with parallel or opposed spins."]}, "run_times": {"relaxation_and_ground_state": ["The learned potential PET-MAD, first guess at the structure, which DFT may not use (5 atoms): 10 s on 4 vCPUs (AMD EPYC).", "r²SCAN single point, 14 runs: from 5 s (5 atoms, 384 k-points, light settings) to 20 s (10 atoms, 192 k-points, spin-polarised, light settings) on 4 vCPUs (AMD EPYC), summing to 2.3 min.", "r²SCAN relaxation (5 atoms, 400 k-points, 5 steps): 10 s on 4 vCPUs (AMD EPYC).", "r²SCAN single point with band energies (5 atoms, 490 k-points, bands at 224 k-points): 10 s on 4 vCPUs (AMD EPYC).", "Together these used 11 vCPU-minutes."]}}